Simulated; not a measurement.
{"formula": "BaSn(BO3)2", "space_group": "R-3", "property": "lattice thermal conductivity", "of": {"temperature_K": 600}, "method": {"name": "the phonons' Boltzmann equation with three-phonon, four-phonon and isotope scattering, and wave-like tunnelling between branches, on forces from r²SCAN", "program": "The DFT code, phono3py 4.13 and FourPhonon 1.3, with our own scripts for the force constants", "known_error": "In our test of r²SCAN near 300 K on 7 crystals with such strongly damped phonons, it was typically a factor of 1.4 from the measured value, and mostly too low."}, "notes": ["The crystal is taken as perfectly ordered, and any mixing of its elements on one kind of site, as in a solid solution, would usually lower the conductivity, and greatly if their masses differ widely.", "The conductivity is a mean over directions, for the perfect lattice as it is at 0 K, whether or not that survives to this temperature.", "The force constants were fitted to the forces in 142 randomly displaced supercells, with Born charges found by perturbation theory with r²SCAN.", "The strongest bonds set the cubic forces' share, which says little of a loosely held atom.", "The carriers' medians are weighted by the heat that each mode carries, and that of the free path needn't be the product of the other two. These medians follow whichever modes still carry the heat, so more scattering can raise them.", "The carriers' speed along a direction is only its part that way, and the figures that name no direction are of the mean.", "Branches are counted from the lowest at each wavevector.", "The phonons' mesh has 1,089 wavevectors, and a listed mode's share of the heat is that of all its equivalent wavevectors together. The modes nearest Γ also stand for the longer waves that the mesh misses, so their shares, and those of the lowest frequencies, depend on the mesh. The four-phonon rates are sampled at random, so the lifetime and share of a mode that is scattered mostly that way can be far off.", "Tunnelling between branches is in the conductivity, and is left out of the shares of the heat and of the medians.", "The grains' walls are taken to scatter every phonon. The values by axis within one grain have the bulk crystal's tunnelling.", "Wavevectors q are in the reciprocal axes of the conventional cell.", "The values leave out spin–orbit coupling.", "The remaining notes are on the crystal's structure and ground state.", "The gap in r²SCAN is typically 20 to 30% too narrow, by our tests."], "caution": "Some of these results are doubtful; see the notes after them.", "values": {"conductivity_W_per_m_K": 2.1, "conductivity_by_axis_W_per_m_K": {"a": 2.6, "b": 2.6, "c": 1.2}, "isotopically_pure_conductivity_W_per_m_K": 2.1, "conductivity_in_100_nm_grains_W_per_m_K": 1.8, "conductivity_by_axis_within_one_100_nm_grain_W_per_m_K": {"a": 2.2, "b": 2.2, "c": 1.0}, "frequency_below_which_heat_is_carried_in_100_nm_grains_cm-1": {"50%": 62, "90%": 229}, "percent_of_heat_by_the_lowest_three_branches_in_100_nm_grains": 65, "lattice_thermal_diffusivity_mm2_per_s": 0.78, "isochoric_heat_capacity_MJ_per_m3_K": 2.73, "heat_carriers": {"median_free_path_nm": 10, "median_speed_km_per_s": 2.6, "median_lifetime_ps": 3.8, "percent_of_heat_capacity_that_carries_half_the_heat": 0.86}, "heat_carriers_along_the_best_direction": {"median_speed_km_per_s": 2.1, "median_lifetime_ps": 3.4, "percent_of_heat_capacity_that_carries_half_the_heat": 0.6}, "heat_carriers_along_the_worst_direction": {"median_speed_km_per_s": 1.7, "median_lifetime_ps": 4.6, "percent_of_heat_capacity_that_carries_half_the_heat": 0.52}, "frequency_below_which_heat_is_carried_cm-1": {"50%": 55, "90%": 196}, "percent_of_heat_by_frequency_cm-1": {"0 to 50": 42, "50 to 100": 32, "100 to 150": 10, "150 to 200": 6, "200 to 250": 2, "250 to 300": 0, "300 to 350": 1, "350 to 400": 3, "over 400": 3}, "percent_of_heat_by_branch": {"1": 22, "2": 28, "3": 21, "4": 3, "5": 6, "6": 5, "7 to 30": 15}, "modes_that_carry_the_most_heat": [{"branch": 3, "at": "q = (1/11, 0, 0)", "equivalent_wavevectors": 6, "frequency_cm-1": 48, "speed_km_per_s": 6.6, "lifetime_ps": 9.2, "percent_of_heat": 7.6}, {"branch": 2, "at": "q = (1/11, 0, 0)", "equivalent_wavevectors": 6, "frequency_cm-1": 28, "speed_km_per_s": 3.9, "lifetime_ps": 18, "percent_of_heat": 5.2}, {"branch": 2, "at": "q = (1/11, 0, 1/3)", "equivalent_wavevectors": 6, "frequency_cm-1": 26, "speed_km_per_s": 3.2, "lifetime_ps": 19, "percent_of_heat": 3.1}, {"branch": 3, "at": "q = (0, 1/11, 1/3)", "equivalent_wavevectors": 6, "frequency_cm-1": 52, "speed_km_per_s": 5.7, "lifetime_ps": 5.8, "percent_of_heat": 3.0}, {"branch": 2, "at": "q = (0, 1/11, 1/3)", "equivalent_wavevectors": 6, "frequency_cm-1": 34, "speed_km_per_s": 4.2, "lifetime_ps": 9.6, "percent_of_heat": 2.7}, {"branch": 3, "at": "q = (1/11, 0, 1/3)", "equivalent_wavevectors": 6, "frequency_cm-1": 56, "speed_km_per_s": 5.7, "lifetime_ps": 4.6, "percent_of_heat": 2.4}, {"branch": 1, "at": "q = (0, 1/11, 1/3)", "equivalent_wavevectors": 6, "frequency_cm-1": 26, "speed_km_per_s": 2.9, "lifetime_ps": 14, "percent_of_heat": 1.9}, {"branch": 1, "at": "q = (1/11, 0, 0)", "equivalent_wavevectors": 6, "frequency_cm-1": 16, "speed_km_per_s": 2.5, "lifetime_ps": 16, "percent_of_heat": 1.9}], "heat_capacity_weighted_anharmonic_linewidth_percent_of_frequency": 5.0, "cubic_forces_at_classical_thermal_displacements_percent_of_harmonic": 20, "four_phonon_percent_of_heat_carrying_phonons_scattering": 28, "tunnelling_percent_of_conductivity": 19}, "structure": {"cell": {"a": 5.039, "c": 17.624}, "sites": [["Ba", "3a", 0, 0, 0], ["Sn", "3b", 0, 0, 0.5], ["B", "6c", 0, 0, 0.2315], ["O", "18f", 0.0335, 0.4337, 0.9021]], "relaxed_in": "r²SCAN", "starting_structure": "a calculated one, made by putting other elements into a structure from the Materials Project or the Crystallography Open Database and relaxing it with the learned potential PET-OMat"}, "ground_state": {"method": "r²SCAN", "program": "dft", "energy_above_hull_meV_per_atom": 0, "magnetic_order": "none"}, "notes_on_the_results": {"notes": ["The conductivity would be 34% higher without four-phonon scattering, and unchanged in the relaxation-time approximation.", "Our own correction for the longest sound waves, which phono3py's mesh samples poorly, gives 11% of the conductivity.", "Tunnelling isn't calculated again for the mean values without four-phonon scattering, with one isotope of each element and in grains, but is held at 0.41 W/(m K).", "By the fitted force constants, the lowest optical mode at Γ is 94 cm⁻¹, moving the atoms mostly perpendicular to c, with 60% of its kinetic energy on Ba, 20% on O and 18% on Sn; and the lowest mode of the waves that double the cell, at q = (0, 1/2, 1), is 44 cm⁻¹, moving the atoms mostly perpendicular to c, with 60% of its kinetic energy on Ba, 23% on O and 15% on Sn.", "At 600 K its phonons are strongly damped. Heat then also shifts their frequencies, which is left out, and can change the value by a third or more.", "A separate calculation of its harmonic spectrum, by frozen waves, found no imaginary mode at its own wavevectors."]}, "run_times": {"this_property": ["Drawing of randomly displaced supercells: 1 s on 4 vCPUs (AMD EPYC).", "r²SCAN single point, 144 runs: from 8 s (30 atoms, 6 k-points) to 26 s (50 atoms, 2×2×2 k-mesh) on 4 vCPUs, summing to 35 min.", "r²SCAN single point, 2 runs (50 atoms, 12 k-points): 9 to 10 s each on 16 vCPUs (AMD EPYC).", "r²SCAN DFPT permittivity and Born charges with their ground state (10 atoms, 81 k-points, further k-points of its own for the field's response): 9 s on 16 vCPUs (AMD EPYC).", "phono3py and FourPhonon, phonon Boltzmann transport with three-phonon scattering and randomly sampled four-phonon processes, after a fit of force constants to given forces (10 atoms, 1,089 three-phonon q-points): 3.3 min on 16 vCPUs (Intel Xeon).", "Together these used 3.4 vCPU-hours."]}}